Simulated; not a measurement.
{"formula": "BaAg2SnTe3S", "space_group": "P1", "property": "infrared spectrum", "method": {"name": "r²SCAN+rVV10, from the harmonic vibrations at Γ and the Born charges, with the response to a field in r²SCAN", "program": "dft", "known_error": "In our tests of r²SCAN on 200 measured infrared and Raman lines of 41 crystals, half of the frequencies were within 1.6% and nine in ten within 7%, soft ones worst, but no intensity was compared with a measurement."}, "notes": ["By symmetry, the optical modes are 21A, seen in both Raman and infrared spectra.", "Only a few kinds of bond are examined in naming a mode's motion, so it may also stretch others.", "The lines are at their harmonic, transverse frequencies. Stability away from Γ wasn't calculated. Intensities are areas, averaged over directions and for a mole of the formula as it's written. A relative one has the largest as 100. Only the main shares of the kinetic energy are given.", "The values leave out spin–orbit coupling.", "The remaining notes are on the crystal's structure and ground state.", "r²SCAN+rVV10 puts Cu's and Ag's filled d levels too high, so such a compound's gap is typically 0.6 to 1.1 eV too narrow, and can close."], "caution": "The crystal's structure or ground state is in some doubt; see the notes after the results.", "values": {"infrared_active_lines": 21, "strongest_line_cm-1": 325, "its_intensity_km_per_mol": 383, "total_intensity_km_per_mol": 1287, "highest_polar_longitudinal_frequency_cm-1": 339, "lines": [{"frequency_cm-1": 31, "symmetry": "A", "relative_intensity": 3, "raman_active": true, "kinetic_energy": "Ag 65%, Te 21%"}, {"frequency_cm-1": 33, "symmetry": "A", "relative_intensity": 0, "raman_active": true, "kinetic_energy": "Ba 40%, Te 37%, Ag 20%"}, {"frequency_cm-1": 37, "symmetry": "A", "relative_intensity": 1, "raman_active": true, "kinetic_energy": "Ag 50%, Te 27%"}, {"frequency_cm-1": 49, "symmetry": "A", "relative_intensity": 0, "raman_active": true, "kinetic_energy": "Ag 62%, Te 25%"}, {"frequency_cm-1": 58, "symmetry": "A", "relative_intensity": 9, "raman_active": true, "kinetic_energy": "Ba 50%, Te 34%"}, {"frequency_cm-1": 60, "symmetry": "A", "relative_intensity": 4, "raman_active": true, "kinetic_energy": "Ag 52%, Te 30%"}, {"frequency_cm-1": 70, "symmetry": "A", "relative_intensity": 1, "raman_active": true, "kinetic_energy": "Ag 80%"}, {"frequency_cm-1": 76, "symmetry": "A", "relative_intensity": 11, "raman_active": true, "kinetic_energy": "Te 33%, Ag 28%, Ba 19%"}, {"frequency_cm-1": 85, "symmetry": "A", "relative_intensity": 0, "raman_active": true, "kinetic_energy": "Te 43%, Ag 25%, Sn 24%"}, {"frequency_cm-1": 89, "symmetry": "A", "relative_intensity": 4, "raman_active": true, "kinetic_energy": "Te 68%, Ba 19%"}, {"frequency_cm-1": 94, "symmetry": "A", "relative_intensity": 16, "raman_active": true, "kinetic_energy": "Te 54%, Ba 43%"}, {"frequency_cm-1": 108, "symmetry": "A", "relative_intensity": 11, "raman_active": true, "kinetic_energy": "Te 81%"}, {"frequency_cm-1": 110, "symmetry": "A", "relative_intensity": 24, "raman_active": true, "kinetic_energy": "Te 52%, Ba 37%"}, {"frequency_cm-1": 127, "symmetry": "A", "relative_intensity": 33, "raman_active": true, "kinetic_energy": "S 62%, Te 21%"}, {"frequency_cm-1": 138, "symmetry": "A", "relative_intensity": 11, "raman_active": true, "kinetic_energy": "Ag 37%, Te 36%, S 26%"}, {"frequency_cm-1": 144, "symmetry": "A", "relative_intensity": 14, "raman_active": true, "kinetic_energy": "Te 43%, Ag 34%, Sn 18%"}, {"frequency_cm-1": 160, "symmetry": "A", "relative_intensity": 1, "raman_active": true, "kinetic_energy": "Te 60%, Ag 22%"}, {"frequency_cm-1": 180, "symmetry": "A", "relative_intensity": 24, "raman_active": true, "kinetic_energy": "Sn 53%, Te 46%"}, {"frequency_cm-1": 190, "symmetry": "A", "relative_intensity": 37, "raman_active": true, "kinetic_energy": "Sn 55%, Te 44%"}, {"frequency_cm-1": 234, "symmetry": "A", "relative_intensity": 29, "raman_active": true, "kinetic_energy": "S 83%", "motion": "stretches Ag–S"}, {"frequency_cm-1": 325, "symmetry": "A", "relative_intensity": 100, "raman_active": true, "kinetic_energy": "S 82%, Sn 17%", "motion": "stretches Sn–S"}]}, "structure": {"cell": {"a": 6.912, "b": 6.779, "c": 6.979, "alpha": 109.98, "beta": 116.33, "gamma": 101.41}, "sites": [["Ag", "1a", 0, 0, 0], ["Ag", "1a", 0.3973, 0.4236, 0.1757], ["Ba", "1a", 0.1576, 0.7306, 0.502], ["Sn", "1a", 0.7132, 0.1859, 0.5116], ["Te", "1a", 0.0961, 0.5794, 0.9205], ["Te", "1a", 0.3243, 0.2535, 0.4969], ["Te", "1a", 0.6582, 0.1785, 0.0923], ["S", "1a", 0.7365, 0.8468, 0.5468]], "relaxed_in": "r²SCAN+rVV10", "starting_structure": "a calculated one from the Open Quantum Materials Database"}, "ground_state": {"method": "r²SCAN+rVV10", "program": "dft", "energy_above_hull_meV_per_atom": 55, "magnetic_order": "none"}, "notes_on_the_results": {"notes": ["The Born charges, as means over directions and each element's atoms, are 1.12 for Ag, 2.82 for Ba, 2.93 for Sn, −1.87 for Te and −2.39 for S. A line's dipole needn't follow from the mean Born charges, since their principal values run from 0.60 to 1.75 for Ag, from −2.42 to −1.26 for Te and from −3.37 to −1.70 for S.", "The remaining notes are on the crystal's structure and ground state.", "The crystal's relaxation moved far from the starting structure."]}, "run_times": {"this_property": ["r²SCAN+rVV10 finite-difference Γ-point phonons with their ground state (8 atoms, 180 k-points): 3.5 min on 16 vCPUs (AMD EPYC).", "r²SCAN DFPT permittivity and Born charges with their ground state (8 atoms, 180 k-points, further k-points of its own for the field's response): 5.4 min on 16 vCPUs (Intel Xeon).", "Together these used 2.4 vCPU-hours."]}}